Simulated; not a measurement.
{"step": "SiH2OC(CH3)(CHC(CH3)(O))* → SiHOC(CH3)(CHC(CH3)(O))* + H*", "face": "Mo(111)", "about": "Part of a network of reactions for the thermal atomic layer deposition of Mo on itself. The slab was cut from the crystal at rev-vdW-DF2's lattice (a = 3.149 Å), and is 9.7 Å thick, with its lowest 50% of atoms held. In rev-vdW-DF2 its surface energy is 8% above that of the lowest face that was tried, (110). In rev-vdW-DF2's tests of this slab with Cl, CO and an adatom, a finer k-mesh than the energies' moved an energy of adsorption by up to 0.03 eV (1.5%), a wider cell (where the site was the same) by 0.010 eV (0.6%), and more held layers by 0.06 eV (3.7%), where the percentages are of those energies' mean size.", "method": "Plane-wave PAW DFT in our DFT code. rev-vdW-DF2 made the structures and vibrations, from starts that learned potentials proposed, and r²SCAN+rVV10, optB88-vdW and RPBE are single points on those structures. optB88-vdW is close kin to rev-vdW-DF2, so their agreement shows little, and RPBE has no dispersion, so it binds large fragments too weakly. A star marks what is adsorbed. Each fragment is alone in its cell on a clean face, where a film that grows is crowded and rough. Energies are electronic, with no zero-point energy unless they say so. The slab is Mo84, with its lowest 42 atoms held, in a cell of 1.20 nm² by 27.5 Å, with a dipole correction. Its k-mesh is 2×2 shifted for structures and 3×3 shifted for energies, which are extrapolated from a Gaussian smearing of 0.2 eV. Each energy had a search for lower electronic states. rev-vdW-DF2's also tested for a magnet, and the other methods have spin only where it found one. Wavenumbers are with the slab held still, so by the reduced mass the stretch of a bond to one of its atoms is too low, by up to about half where that atom is much the lighter. Reactants and products are each at their lowest found, and apart, from runs that aren't among those timed here. Atoms count as bonded within 1.22 times the sum of their covalent radii plus 0.1 Å, and hollows of different stacking aren't told apart.", "search": "The learned potential PET-MAD began 18 scans and 40 guesses with the bonds half made, and refined the lowest, which it also tried at 24 other places. Another learned potential climbed from 32 copies of the lowest tops. DFT tried 4 of the lowest paths, and a lower one may exist. Moves between sites and conformers are taken to be faster than the step. One calculator jumped between all these structures, which is the likely cause of any warning on its trajectory's energy.", "known_errors": ["Against 15 barriers of small molecules on Ru, Rh, Ir and NiAl, derived from measurements (three are those of functionals that match molecular beams, one of them RPBE), the mean absolute error was 0.41 eV (46% of the mean size) in rev-vdW-DF2, 0.50 (55%) in r²SCAN+rVV10, 0.35 (39%) in optB88-vdW and 0.16 (18%) in RPBE. On average rev-vdW-DF2 put the 7 from the gas 0.56 eV (77%) too low, the 5 splittings on the surface 0.29 eV (31%) too low and the 3 recombinations 0.28 eV (22%) too high. In rev-vdW-DF2, 29 differences between them of over 0.2 eV (0.87 on average) were 58% off, and 86% had the right sign. So rev-vdW-DF2 missed our pass mark (0.2 eV and 25%, with differences under 50% off and 85% right in sign). RPBE met it. Trends between faces are barely tested. No measured case had a halogen, a precursor or a large ligand, or was on Mo or a silicide.", "A random 162 steps were searched again on PET-MAD alone, about three times as hard and from another seed. In rev-vdW-DF2 its top was over 0.1 eV lower (about 14% of a typical barrier) in 24, and that much higher in 11. Only 10 of the lower ones were converged saddles that lead to the products, and those were at most 0.5 eV lower.", "As a test of the program alone, VASP made r²SCAN+rVV10 single points on the same structures for 1099 steps of smaller fragments without spin. Its barriers differed from our DFT code's by a mean 0.004 eV (0.6% of their mean size), and by at most 0.03."], "outcome": "The top is a saddle that was converged on DFT's forces, with a negative curvature along its mode. DFT relaxations from its two sides gave the structures before and after it. Those could stop at 0.05 eV/Å, so either may be a shelf and no true minimum.", "top_above_the_reactants_eV": {"rev-vdW-DF2": 0.22, "r²SCAN+rVV10": 0.2, "optB88-vdW": 0.24, "RPBE": 0.23, "range": "0.04 eV, 18% of their mean size (0.04 eV without RPBE)"}, "reaction_energy_eV": {"rev-vdW-DF2": -0.21, "r²SCAN+rVV10": -0.23, "optB88-vdW": -0.22, "RPBE": -0.24, "range": "0.03 eV, 13% of their mean size (0.02 eV without RPBE)", "signs": "agree"}, "rates": {"about": "By transition-state theory, at kT/h over the highest in free energy of the top and the two sides, with no tunnelling, diffusion or count of equivalent paths. Where two fragments meet, a constant is per site, and is to be multiplied by both coverages. The adsorbate's atoms vibrate harmonically on a rigid slab, with imaginary modes and those under 50 cm⁻¹ raised to that, which understates the entropy of what is loosely bound.", "°C": [200, 300, 400], "forward": {"rev-vdW-DF2_zero_point_change_to_the_top_eV": -0.06, "rev-vdW-DF2_prefactor_over_the_top_at_300_°C_per_s": "9.6e+12", "log10_rate_constant_per_s": {"rev-vdW-DF2": [11.2, 11.6, 11.9], "r²SCAN+rVV10": [11.4, 11.7, 11.9], "optB88-vdW": [11.0, 11.4, 11.7], "RPBE": [11.1, 11.5, 11.7], "range": [0.4, 0.3, 0.2], "range_without_RPBE": [0.4, 0.3, 0.2]}}, "backward": {"rev-vdW-DF2_zero_point_change_to_the_top_eV": -0.01, "rev-vdW-DF2_prefactor_over_the_top_at_300_°C_per_s": "4.8e+12", "log10_rate_constant_per_s": {"rev-vdW-DF2": [8.2, 9.0, 9.5], "r²SCAN+rVV10": [8.2, 9.0, 9.5], "optB88-vdW": [7.8, 8.7, 9.3], "RPBE": [7.7, 8.6, 9.2], "range": [0.5, 0.4, 0.3], "range_without_RPBE": [0.4, 0.3, 0.2]}}}, "in_rev-vdW-DF2": {"apart": {"SiH2OC(CH3)(CHC(CH3)(O))*": "C to 1 Mo (×3); O to 2 Mo; O to 1 Mo; Si to 7 Mo; H to 1 Mo (×2)", "SiHOC(CH3)(CHC(CH3)(O))*": "C to 1 Mo (×3); O to 2 Mo; O to 1 Mo; Si to 7 Mo; H to 1 Mo", "H*": "H to 2 Mo"}, "along_the_path": {"before": {"eV_against_the_top_on_the_structures_mesh": -0.22, "parting_Si15–H16_Å": 1.65, "bonded": "C to 1 Mo (×3); O to 2 Mo; O to 1 Mo; Si to 7 Mo; H to 1 Mo (×2)"}, "top": {"eV_against_the_top_on_the_structures_mesh": 0.0, "parting_Si15–H16_Å": 1.82, "bonded": "C to 1 Mo (×3); O to 2 Mo; O to 1 Mo; Si to 7 Mo; H to 1 Mo (×2)"}, "after": {"eV_against_the_top_on_the_structures_mesh": -0.36, "parting_Si15–H16_Å": 3.19, "bonded": "C to 1 Mo (×3); O to 2 Mo; O to 1 Mo; Si to 7 Mo; H to 2 Mo; H to 1 Mo"}}, "at_the_top": {"bonds_to_the_slab_Å": {"C5–Mo(s)": [2.33], "O6–Mo(s)": [2.14, 2.17], "C7–Mo(s)": [2.32], "C9–Mo(s)": [2.27], "O14–Mo(s)": [2.29], "Si15–Mo(s)": [2.5, 2.62, 2.65, 2.74, 2.97, 3.09, 3.09], "H16–Mo(s)": [1.84], "H17–Mo(s)": [1.92]}, "own_bonds_Å": {"C1–C5": 1.51, "C5–O6": 1.41, "C5–C7": 1.44, "C7–C9": 1.41, "C9–C10": 1.5, "C9–O14": 1.41, "O14–Si15": 1.84, "Si15–H16": 1.82, "Si15–H17": 1.66}, "bader_charge_e": -1.73, "bader_charges_e": {"C1": 0.02, "C5": 0.32, "O6": -1.11, "C7": -0.12, "C9": 0.32, "C10": 0.03, "O14": -1.24, "Si15": 1.01}, "work_function_eV": {"clean": 4.27, "with_it": 3.98}, "d_band_centre_of_the_bonded_atoms_when_clean_eV": -0.17, "largest_move_of_a_slab_atom_Å": 0.19, "wavenumbers_cm-1": "537i 86 112 140 166 188 195 222 240 246 256 299 312 332 335 391 440 465 505 507 555 599 774 798 823 842 941 973 989 1009 1060 1142 1192 1223 1281 1325 1336 1350 1405 1408 1410 1423 1460 1525 2829 2911 2914 2973 3012 3017 3032", "structure_Å": "C1 0.00 0.00 2.52; H2 0.67 0.81 2.81; H3 -0.32 -0.54 3.43; H4 0.55 -0.72 1.88; C5 -1.21 0.52 1.79; O6 -2.08 -0.49 1.34; C7 -1.89 1.72 2.21; H8 -2.98 1.70 2.30; C9 -1.30 3.00 2.25; C10 -1.96 4.17 2.92; H11 -1.70 4.18 3.99; H12 -3.05 4.06 2.84; H13 -1.67 5.13 2.48; O14 0.11 3.01 2.08; Si15 0.92 4.14 0.88; H16 2.20 2.93 1.33; H17 0.36 5.49 1.67; Mo(s) -0.85 2.18 0.19; Mo(s) -2.52 0.19 -0.64; Mo(s) -1.63 -2.20 0.09; Mo(s) 0.84 4.06 -1.61; Mo(s) 2.59 6.05 -0.66; Mo(s) -1.70 4.58 -0.70; Mo(s) 1.71 1.61 -0.70; Mo(s) 0.02 6.50 0.08; Mo(s) 3.34 3.61 0.06"}}, "run_times": ["a search for a fragment's poses with the learned potential PET-MAD (101 atoms): 1,002 s on 16 vCPUs (AMD EPYC).", "a search for a step's saddles with the learned potential PET-MAD (101 atoms): 1,332 s on 16 vCPUs (Intel Xeon).", "rev-vdW-DF2 search for a saddle and its ends in our DFT code, with the learned potential PET-MAD choosing the steps, 2 runs (101 atoms): 1,148 to 2,321 s each on 16 vCPUs (Intel Xeon).", "rev-vdW-DF2 relaxation of a slab in our DFT code (84 atoms): 71 s on 16 vCPUs (Intel Xeon).", "rev-vdW-DF2 single point on a slab in our DFT code, with a search for lower electronic states, 3 runs (84 to 101 atoms): 73 to 765 s each on 16 vCPUs (AMD EPYC, Intel Xeon).", "r²SCAN+rVV10 single point on a slab in our DFT code, with a search for lower electronic states, 2 runs (84 to 101 atoms): 220 to 506 s each on 16 vCPUs (AMD EPYC, Intel Xeon).", "optB88-vdW single point on a slab in our DFT code, with a search for lower electronic states, 2 runs (84 to 101 atoms): 70 to 198 s each on 16 vCPUs (AMD EPYC).", "RPBE single point on a slab in our DFT code, with a search for lower electronic states, 2 runs (84 to 101 atoms): 80 to 97 s each on 16 vCPUs (AMD EPYC, Intel Xeon).", "searches for saddles and their ends with a learned potential, and not DFT (101 atoms): 43 s on one shared H100.", "rev-vdW-DF2 force constants of an adsorbate by finite differences in our DFT code, 3 runs (101 atoms): 717 to 3,923 s each on 16 vCPUs (AMD EPYC, Intel Xeon)."]}